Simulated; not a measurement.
{"formula": "BaCaSiO4", "space_group": "P2_1/m", "property": "band gap under pressure", "method": {"name": "r²SCAN, from cells of slightly less and more volume with the shape and atoms relaxed, at 0 K", "program": "dft", "known_error": "In our tests of r²SCAN on nine mostly stiff crystals without moments, the gap's dE/d ln V was on average 1.0 eV from the measured one and its dE/dP 7 meV per GPa, though a soft crystal's error per GPa can be many times that."}, "notes": ["The remaining notes are on the crystal's structure and ground state.", "The gap in r²SCAN is typically 20 to 30% too narrow, by our tests."], "structure": {"cell": {"a": 5.509, "b": 5.715, "c": 7.1, "beta": 108.7}, "sites": [["Ba", "2e", 0.1985, 0.25, 0.4242], ["Ca", "2e", 0.2996, 0.25, 0.9666], ["Si", "2e", 0.7393, 0.25, 0.8214], ["O", "2e", 0.9181, 0.25, 0.0525], ["O", "2e", 0.9212, 0.25, 0.6783], ["O", "4f", 0.4549, 0.5241, 0.2231]], "relaxed_in": "r²SCAN", "starting_structure": "a calculated one from the Alexandria database"}, "values": {"gap_slope_with_pressure_meV_per_GPa": 114, "gap_slope_with_log_volume_eV": -7.17, "least_direct_gap_slope_with_log_volume_eV": -7.17, "hydrostatic_bulk_modulus_GPa": 62.8}, "ground_state": {"method": "r²SCAN", "program": "dft", "energy_above_hull_meV_per_atom": 50, "band_gap_eV": 5.27, "magnetic_order": "none"}, "notes_on_the_results": {"notes": ["With 2% less and more volume (steps of 0.02 in ln V), and the shape and atoms relaxed, the pressure changes by +1.29 and −1.22 GPa, which is a bulk modulus of 62.8 GPa. Each 1% of volume changes a by 0.46%, b by 0.44% and c by 0.02%, and the angles too.", "The r²SCAN gap changes by +146 meV when squeezed and by −141 meV when stretched, so dE/d ln V is −7.17 eV and dE/dP is 114.1 meV per GPa.", "The gap stays direct, so the least direct gap has nearly the same slope."]}, "run_times": {"this_property": ["r²SCAN relaxation in a fixed cell, 9 runs (14 atoms, 200 k-points): from 11 s (3 steps) to 20 s (5 steps) on 16 vCPUs (AMD EPYC), summing to 2.3 min.", "r²SCAN single point with band energies, 3 runs (14 atoms, 48 k-points): from 6 s (bands at 68 k-points) to 8 s (bands at 81 k-points) on 16 vCPUs (AMD EPYC), summing to 21 s.", "Together these used 42 vCPU-minutes."]}}